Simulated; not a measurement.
{"formula": "Y2FeIr2", "space_group": "Immm", "property": "magnetic ground state among collinear orders", "method": {"name": "r²SCAN", "program": "dft", "known_error": "On metals of V to Ni other than oxides and halides in our tests, it told rightly whether a magnet has a net moment or is an antiferromagnet in 82 of 96, made strong magnets' net moments 14% too large on average, and gave moments to 13 of 22 that have no magnetic order. Its competing phases and elements may have used any of our builds. Put on one zero, their energies agreed within 0.13 meV per atom in nine of ten, but about one magnetic run in fifty ended in another state."}, "notes": ["The moments are spins alone, and a site's is that within a sphere whose radius is about 0.4 of its atom's shortest bond.", "The values with spin–orbit coupling rest on a further run, with no atom moved and the spins started along c. All the others leave it out.", "r²SCAN puts the magnetic metals Cr, Fe and Co too low in energy beside many of their compounds, so one that has been made can seem unstable, most of all where that element is among its competing phases.", "Plain r²SCAN's moments in the antiferromagnetic metals that we tested were about right where the measured ones are large, but 1 to 2 μB too high where those are about 2 μB or less. Plain r²SCAN also gives moments, small or large, to many metals that have no magnetic order."], "caution": "Some of these results are doubtful; see the notes after them.", "structure": {"cell": {"a": 4.06, "b": 5.721, "c": 8.515}, "sites": [["Y", "4i", 0, 0, 0.296], ["Fe", "2b", 0, 0.5, 0.5], ["Ir", "4g", 0, 0.2646, 0]], "relaxed_in": "r²SCAN", "starting_structure": "a calculated one from the Alexandria database"}, "values": {"magnetic_order": "antiferromagnetic", "kind_of_order_is_decided_in_this_method": true, "net_moment_μB_per_formula_unit": 0.0, "site_moments_μB": {"Y": [0.04, -0.04], "Fe": [3.06, -3.06], "Ir": [0.24, -0.24]}, "with_spin_orbit": {"sizes_of_spin_moments_μB": {"Fe": 3.05, "Ir": 0.24}}, "without_it_on_the_same_k_points": {"sizes_of_spin_moments_μB": {"Fe": 3.07, "Ir": 0.24}}, "list_of_orders": [{"order": "the ground state's order (spins opposed in none of the Fe–Fe pairs at 4.09 Å, half at 5.50 Å and all at 5.70 Å)", "energy_meV_per_magnetic_atom": -42}, {"order": "spins opposed in all of the Fe–Fe pairs at 4.09 Å, half at 5.50 Å and all at 5.70 Å", "energy_meV_per_magnetic_atom": -19.1}, {"order": "spins opposed in none of the Fe–Fe pairs at 4.09 Å, all at 5.50 Å and none at 5.70 Å", "energy_meV_per_magnetic_atom": -16.7}, {"order": "parallel spins", "energy_meV_per_magnetic_atom": 0}]}, "ground_state": {"method": "r²SCAN", "program": "dft", "energy_above_hull_meV_per_atom": 2}, "notes_on_the_results": {"notes": ["By their coarse meshes of k-points, the list's energies can be several meV off.", "Spins are parallel out to 4.06 Å, and opposed in half of the Fe–Fe pairs at 5.52 Å and in all at 5.72 Å. The spins form alternating (011) layers, 4.7 Å apart.", "This is the lowest state found from six collinear starts. The list's distances and energies, per Fe, are from rougher runs with fewer k-points, on the structure relaxed from parallel spins. With the two compared states relaxed and with the full k-points, this state lies 51 meV per Fe below parallel spins. The list leaves out further states, from +3.2 up.", "In its magnetic order, a distortion strains the crystal by up to 0.2%, which is averaged out in the structure that is given."]}}